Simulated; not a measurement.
{"formula": "MgPt2Zn5", "space_group": "Immm", "property": "orbital make-up of the electronic states", "method": {"name": "r²SCAN, with Löwdin's projections of the states", "program": "our DFT code", "known_error": "In our tests on 61 crystals, our DFT code and VASP agreed within 0.05 eV on a centre and 1 point on a share nine times in ten, but another choice of orbitals often changes a share by 10 to 60% of itself, and typically moves a centre by 0.1 eV, or by 0.3 for an early metal's d and 0.7 for a metal's p."}, "notes": ["Our DFT code projects the states on free atoms' orbitals, made orthogonal by Löwdin's method, and our own script averages over energy, so counts and shares are approximate.", "A shell's centre is the mean energy of the middle 80% of its filled states, over all its element's atoms, and its marks are the means around their 10% and 90% points. Its count includes its share of the bonds, so a formally empty shell has one too.", "In our tests against measurement (in arXiv:1505.05245 and arXiv:2007.11150), r²SCAN put the d states of Zn and Cd 1.6 to 3.2 eV too high.", "Energies are from the Fermi level, and states are counted down to −12 eV, or −17 for Zn 3d. A shell may have gaps between its marks, so its centre is a mean and needn't be a level. Weight in a distant band can pull a mark far out, and the centre too.", "Densities of states are of both spins, and are converged to about 5%, except beside narrow peaks and in dips. Those at the Fermi level are averaged over about 0.1 eV, so beside a steep edge they take in its tail.", "These states are calculated without spin–orbit coupling, which would split Pt 5d."], "caution": "Some of these results are doubtful; see the notes after them.", "values": {"filled_shells": {"Pt 5d": {"electrons_per_atom": 9.4, "centre_eV": -3.68, "lower_mark_eV": -5.7, "upper_mark_eV": -2.4}, "Zn 3d": {"electrons_per_atom": 10.0, "centre_eV": -7.6, "lower_mark_eV": -8.1, "upper_mark_eV": -7.0}}, "states_at_the_fermi_level_per_eV_per_atom": 0.29, "mean_states_per_eV_per_atom_in_ranges_from_the_fermi_level": {"−1.5 to 0 eV": 0.28, "−0.3 to 0 eV": 0.29, "0 to 0.3 eV": 0.3, "0 to 1.5 eV": 0.28}, "shares_at_the_fermi_level_percent": {"Pt 5d": 16, "Zn 3d": 2, "the rest": 83}, "states_at_the_fermi_level_per_eV_per_atom_of_its_element": {"Pt 5d": 0.18, "Zn 3d": 0.007}}, "structure": {"cell": {"a": 4.236, "b": 7.629, "c": 8.01}, "sites": [["Mg", "2a", 0, 0, 0], ["Pt", "4j", 0.5, 0, 0.192], ["Zn", "2d", 0.5, 0, 0.5], ["Zn", "8l", 0, 0.169, 0.3281]], "relaxed_in": "r²SCAN", "starting_structure": "a calculated one from the Alexandria database"}, "ground_state": {"method": "r²SCAN", "program": "our DFT code", "energy_above_hull_meV_per_atom": 99, "magnetic_order": "none"}, "notes_on_the_results": {"notes": ["Within 1.5 eV of the Fermi level the density of states, per eV and atom and averaged over about 0.1 eV, is highest (0.31) at −0.60 eV. Within 1.5 eV of the Fermi level it is lowest (0.24) at −0.90 eV.", "The rest of the states lies in shells that aren't named, such as most elements' outer s, or in no orbital, as between the atoms. At the Fermi level it is so large that the named shells are a poor description. Most metals' empty p shells aren't projected on, so their neighbours' counts and shares take in part of that weight."]}, "run_times": {"this_property": ["Our DFT code, r²SCAN single point with density of states (8 atoms, 10×10×10 k-mesh, 18×18×18 k-mesh for the density of states): 37 s on 16 vCPUs (AMD EPYC)."]}}